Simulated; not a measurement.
{"formula": "SnS2", "space_group": "R-3m", "property": "point defect", "of": {"defect": "Sn on S's site", "site": ["S", "6c", 0, 0, 0.3606]}, "method": {"name": "HSE06 supercell at one k-point, with the atoms held where r²SCAN+rVV10 left them after a search in PBEsol, and corrected for its size", "program": "VASP 6.6.1, with our DFT code for the band gap and the permittivities, and pydefect 0.10.1 for the correction", "known_error": "This sort of defect wasn't checked systematically, but donors' levels deeper than 0.1 eV were 0.3 eV from measured ones on average, and anion vacancies' 0.5 eV."}, "notes": ["Charges from +4 to −2 were calculated, in a supercell of 63 atoms whose images lie 9.7 Å apart. There, at one mean-value k-point, away from Γ, VASP relaxed 24 defect structures with PBEsol, and then, with r²SCAN+rVV10, the best at each charge that the defect held. A relaxation stops, often at its first step in the second functional, once it is predicted to gain under 4 meV more in the first or 8 meV in the second, and that gain is counted. One that runs out of steps may have up to 50 meV left. The size correction (after Kumagai and Oba) uses a static permittivity of 5.6 to 16.9 by axis. Of three sites it is on the one that is lowest at a charge of −2, by 0.22 and 0.24 eV in PBEsol. Its other charges were started only there, and on another site its levels may differ.", "VASP then ran HSE06 on six of the defect's structures and on the perfect cell, with the atoms held. Those are the states that were stable in r²SCAN or might become so, and the hybrid hasn't tested any other charge. The valence-band top is the perfect cell's highest level, moved by r²SCAN's step from its k-point to the true top, and the gap of 2.3 eV is HSE06's by our DFT code. These values leave out spin–orbit coupling, which hardly changes the ground state's gap.", "The remaining notes are on the crystal's structure and ground state.", "The gap in r²SCAN+rVV10 is typically 20 to 30% too narrow, by our tests."], "caution": "Some of these results are doubtful; see the notes after them.", "values": {"host_band_gap_eV": 2.27, "stable_charges": [4, 0], "further_charges_may_be_stable": true, "transition_levels": [{"charges": "+4/0", "above_valence_band_eV": 1.85, "below_conduction_band_eV": 0.42}]}, "structure": {"cell": {"a": 3.661, "c": 53.699}, "sites": [["Sn", "3a", 0, 0, 0], ["Sn", "6c", 0, 0, 0.4445], ["S", "6c", 0, 0, 0.1385], ["S", "6c", 0, 0, 0.2494], ["S", "6c", 0, 0, 0.3606]], "relaxed_in": "r²SCAN+rVV10", "starting_structure": "a calculated one from the Materials Cloud three-dimensional crystals database, as copied in the data set Massive Atomic Diversity"}, "ground_state": {"method": "r²SCAN+rVV10", "program": "our DFT code", "energy_above_hull_meV_per_atom": 0, "magnetic_order": "none"}, "notes_on_the_results": {"notes": ["As the Fermi level rises through the gap, the defect's charge goes from +4 to 0. (+4/0) lies 1.85 eV above the valence-band top and 0.42 eV below the conduction-band bottom. It takes more than one electron at once (negative U), and there the charge +3 lies 0.35 eV higher, +2 lies 0.11 eV higher and +1 lies 0.15 eV higher. No negative state was found to be stable in the gap (though the crossing (0/−2) lies only 0.14 eV inside the conduction band).", "Counting from the valence-band top, the study from r²SCAN+rVV10's energies, in the same gap, has (+4/0) at 1.89 eV; (0/−2) unsettled at 2.17 eV.", "At a charge of 0, it has 4 S at 2.64 to 3.20 Å and 1 Sn at 2.84 Å, where S had 3 Sn at 2.57 Å (of which 2 Sn are now 3.49 to 4.17 Å away), and lies 1.6 Å off the site, and one Sn atom has moved 0.8 Å off its site. At a charge of +4, it has 3 S at 2.62 Å, where S had 3 Sn at 2.57 Å (of which 3 Sn are now 4.01 Å away), and lies 1.4 Å off the site.", "Not every starting structure settled in the search for a distortion that traps an electron at a charge of +2, so a lower state at a charge of +1 may have been missed.", "No charge more positive than +4 was calculated, though it may reach one, so a level may be missing. Only the nearest neighbours are listed, so longer bonds may be left out."]}, "run_times": {"this_property": ["Our DFT code, r²SCAN single point, 2 runs (9 atoms): 4 s (49 k-points) and 8 s (200 k-points) on 4 vCPUs (AMD EPYC).", "Our DFT code, r²SCAN single point with band energies, 3 runs (9 atoms): from 6 s (49 k-points, bands at 28 k-points) to 8 s (49 k-points, bands at 39 k-points) on 4 vCPUs (AMD EPYC), summing to 21 s.", "Our DFT code, HSE06 single point with band energies (9 atoms, 49 k-points, bands at 2 k-points): 26 s on 16 vCPUs (AMD EPYC).", "Our DFT code, r²SCAN DFPT Γ-point phonons, permittivity and Born charges with their ground state (9 atoms, 100 k-points, further k-points of its own for the field's response): 23 s on 16 vCPUs (AMD EPYC).", "pydefect, finite-size charge corrections, 34 runs: 2 to 5 s each on 4 vCPUs, summing to 1.9 min.", "Its runs, timed or not, include those on the perfect crystal, and the semilocal search for the defect's structures."]}}